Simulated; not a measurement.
{"formula": "La6In2Ge", "space_group": "P-62m", "property": "plasma frequency and Fermi velocity", "method": {"name": "r²SCAN", "program": "The DFT code and BoltzTraP2 26.3.1", "known_error": "In our tests on 28 metals, its plasma frequencies missed the measured ones by 13% in the median and were mostly too high, most of all in the magnets Fe and FeSn, at 1.7 and 2.6 times the measured."}, "notes": ["BoltzTraP2 interpolated the bands from 176 irreducible k-points. The sums over the Fermi surface are at 300 K, without spin–orbit coupling. The plasma frequency is Drude's, unscreened. All electrons are taken to have one mean free path λ, which isn't calculated. Correlations that make electrons heavier are left out.", "These are the figures of the magnetic order that is given, and can change much with that order.", "The remaining notes are on the crystal's structure and ground state.", "r²SCAN can give a metal moments that are too large, or that the real one lacks, and can choose the wrong order."], "values": {"plasma_frequency_eV": 1.8, "rms_fermi_velocity_1e5_m_per_s": 2.41, "resistivity_times_mean_free_path_1e-16_ohm_m2": 39.6, "lowest_plasma_frequency_eV": 1.54, "highest_plasma_frequency_eV": 2.23, "resistivity_times_mean_free_path_along_best_axis_1e-16_ohm_m2": 26.0, "resistivity_times_mean_free_path_along_worst_axis_1e-16_ohm_m2": 53.7, "spin_polarisation_of_current_percent": 72}, "structure": {"cell": {"a": 8.71, "c": 4.565}, "sites": [["La", "3f", 0.2538, 0, 0], ["La", "3g", 0.6025, 0, 0.5], ["In", "2c", "1/3", "2/3", 0], ["Ge", "1b", 0, 0, 0.5]], "relaxed_in": "r²SCAN", "starting_structure": "a calculated one from the Alexandria database"}, "ground_state": {"method": "r²SCAN", "program": "dft", "energy_above_hull_meV_per_atom": 11, "magnetic_order": "ferromagnetic"}, "notes_on_the_results": {"notes": ["The plasma frequency is 1.54 eV in the ab plane and 2.23 along c, with a root mean square of 1.80.", "The resistivity times λ is 53.7 × 10⁻¹⁶ Ω m² in the ab plane and 26.0 along c, with a harmonic mean of 39.6.", "The mean plasma frequency is 1.66 eV for the majority spin and 0.68 eV for the minority spin, which add in squares. In these sums the two spins have 0.63 and 0.08 states per eV and atom, with root-mean-square velocities of 2.37 and 2.72 × 10⁵ m/s. With one relaxation time, the current's spin polarisation is 72%, in favour of the majority spin."]}, "run_times": {"this_property": ["r²SCAN single point with band energies, 5 runs (9 atoms, 432 k-points, spin-polarised): from 38 s (bands at 36 k-points) to 84 s (bands at 320 k-points) on 16 vCPUs (AMD EPYC), summing to 5.2 min.", "BoltzTraP2, band interpolation and Boltzmann transport, 3 runs (9 atoms): from 3 s (16 bands, 36 irreducible k-points) to 4 s (16 bands, 176 irreducible k-points) on 4 vCPUs (AMD EPYC), summing to 10 s.", "Together these used 84 vCPU-minutes."]}}